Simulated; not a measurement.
{"series": "The Si vacancy on Pt2Si (space group I4/mmm)", "what_changes": "the face", "about": "These values are gathered from the members' own records, and the series may have further members that aren't given here. A pair of members is compared in the methods that have both. The methods disagree on it if two put it in opposite orders, each by more than any stated margin, and it's otherwise too close to tell if one is within that margin. Signs are counted likewise. A percentage is null where the mean size is within the margin. Agreement between methods doesn't show that they're right.", "quantities": [{"quantity": "its migration barrier in the easiest direction, in eV", "methods_and_checks": ["Plane-wave DFT, on the structures of each member's meta-GGA, which began from a learned potential's search. PBEsol and RPBE are single points. A migration barrier is the highest saddle of the lowest route found on which the defect advances without end, over the lowest form that has the same atoms, which needn't lie on that route. The faces are bare and relaxed, and are ideal cuts unless a note says otherwise. A plane's energy here is the mean of an ideal cut's two sides, so a single face of another plane can be lower. This method missed its lab check. The main method differed from 11 measured barriers of a metal's own adatom, on faces of Al, Cu, Ir, Rh and W, by 22% on average (9 too high), and gave no value for 1 more. Our limit for passing is 20%. Vacancies, formation energies and compounds' faces are unchecked."], "members": [{"member": "(001)", "note": "Its cell has 80 sites. In r²SCAN the Si vacancy on (001) forms for under 0.15 eV, so in equilibrium this face wouldn't stay as it was cut.", "r²SCAN": 1.43, "PBEsol": 1.38, "RPBE": 1.27}, {"member": "(101)", "note": "Its cell has 72 sites. The potential's search left paths untried or unsettled that might be lower. In r²SCAN the Pt vacancy on (101) forms for under 0.15 eV, so in equilibrium this face wouldn't stay as it was cut.", "r²SCAN": 2.01, "PBEsol": 2.1, "RPBE": 1.86}], "agreement": {"margin": 0.05, "all methods": {"on_each_member's_sign": {"agree": 2, "disagree": 0}, "on_each_pair's_order": {"agree": 1, "disagree": 0}}, "PBEsol against r²SCAN": {"on_each_member's_sign": {"agree": 2, "disagree": 0}, "on_each_pair's_order": {"agree": 1, "disagree": 0}, "mean_difference": 0.02, "mean_absolute_difference_as_percent_of_the_mean_size": 4.1, "mean_absolute_difference_in_changes_between_members_as_percent_of_their_mean_size": 24.1}, "RPBE against r²SCAN": {"on_each_member's_sign": {"agree": 2, "disagree": 0}, "on_each_pair's_order": {"agree": 1, "disagree": 0}, "mean_difference": -0.155, "mean_absolute_difference_as_percent_of_the_mean_size": 9.0, "mean_absolute_difference_in_changes_between_members_as_percent_of_their_mean_size": 1.7}}}]}